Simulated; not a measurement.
{"series": "SiCl4* → SiCl3* + Cl* on tetragonal WSi₂(112)", "what_changes": "the layer that covers the face", "about": "These values are gathered from the members' own records, and the series may have further members that aren't given here. A pair of members is compared in the methods that have both. The methods disagree on it if two put it in opposite orders, each by more than any stated margin, and it's otherwise too close to tell if one is within that margin. Signs are counted likewise. A percentage is null where the mean size is within the margin. Agreement between methods doesn't show that they're right.", "quantities": [{"quantity": "the top above the free molecule, in eV", "methods_and_checks": ["Plane-wave PAW DFT. rev-vdW-DF2 made the structures and vibrations, from starts that learned potentials proposed, and r²SCAN+rVV10, optB88-vdW and RPBE are single points on those structures. optB88-vdW is close kin to rev-vdW-DF2, so their agreement shows little. RPBE has no dispersion, so it binds large fragments too weakly, to the slab and to each other. A star marks what is adsorbed. Energies are electronic, with no zero-point energy unless they say so. PET-MAD ran with D3 dispersion. A covered cell keeps its whole layer, and no barrier to getting through that is counted. Against 15 barriers of small molecules on Ru, Rh, Ir and NiAl, derived from measurements (three are those of functionals that match molecular beams, one of them RPBE), the mean absolute error was 0.41 eV (46% of the mean size) in rev-vdW-DF2, 0.50 (55%) in r²SCAN+rVV10, 0.35 (39%) in optB88-vdW and 0.16 (18%) in RPBE. On average rev-vdW-DF2 put the 7 from the gas 0.56 eV (77%) too low, the 5 splittings on the surface 0.29 eV (31%) too low and the 3 recombinations 0.28 eV (22%) too high. In rev-vdW-DF2, 29 differences between them of over 0.2 eV (0.87 on average) were 58% off, and 86% had the right sign. So rev-vdW-DF2 missed our pass mark (0.2 eV and 25%, with differences under 50% off and 85% right in sign). RPBE met it. Trends between faces are barely tested. No measured case had a halogen, a precursor or a large ligand, or was on Mo or a silicide. That check is of clean faces. Among spectators only two values were checked, water's binding among O on Ru and CO's barrier to burning among O on Rh (with 0.44 of a layer, against the measured 0.5), and the mean absolute error was 0.18 eV (20% of the mean size) in rev-vdW-DF2, 0.33 (37%) in r²SCAN+rVV10, 0.18 (21%) in optB88-vdW and 0.27 (30%) in RPBE. These are too few for a pass."], "members": [{"member": "none", "note": "The saddle's mode hardly changes the reacting Cl–Si distance, so it's mainly another motion, such as a turn, a slide or an approach to the slab.", "rev-vdW-DF2": 0.02, "r²SCAN+rVV10": 0.12, "optB88-vdW": -0.08, "RPBE": 0.99}, {"member": "O*, 3 in the cell, or 2.4 a nm²", "note": "Its own record lists doubts. ", "r²SCAN+rVV10": 0.56, "optB88-vdW": 0.42, "RPBE": 1.36}, {"member": "CH3*, 6 in the cell, or 4.8 a nm²", "note": "On the lowest proposed path DFT couldn't converge this step's saddle, so the barrier is only an estimate, which may be too high or too low. Its own record lists doubts.", "rev-vdW-DF2": 1.41, "r²SCAN+rVV10": 1.62, "optB88-vdW": 1.2, "RPBE": 2.45}, {"member": "Cl*, 6 in the cell, or 4.8 a nm²", "note": "Its own record lists doubts. ", "r²SCAN+rVV10": 1.57, "optB88-vdW": 1.24, "RPBE": 3.16}, {"member": "Br*, 8 in the cell, or 6.4 a nm²", "note": "Its own record lists doubts. ", "r²SCAN+rVV10": 1.63, "optB88-vdW": 1.44, "RPBE": 3.56}, {"member": "N*, 9 in the cell, or 7.2 a nm²", "note": "Its own record lists doubts. ", "r²SCAN+rVV10": 1.0, "optB88-vdW": 0.62, "RPBE": 1.96}, {"member": "Cl*, 10 in the cell, or 8.0 a nm²", "note": "Its own record lists doubts. ", "r²SCAN+rVV10": 2.86, "optB88-vdW": 2.55, "RPBE": 4.71}, {"member": "Si*, 18 in the cell, or 14.5 a nm²", "note": "The saddle's mode hardly changes the reacting Si–Cl distance, so it's mainly another motion, such as a turn, a slide or an approach to the slab. Its own record lists doubts.", "rev-vdW-DF2": 0.0, "r²SCAN+rVV10": 0.07, "optB88-vdW": -0.09, "RPBE": 0.9}]}]}